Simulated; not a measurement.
{"formula": "RbK3Na2Bi2", "space_group": "P3m1", "property": "refractive index and optical absorption", "method": {"name": "r²SCAN+rVV10 by independent particles, moved to HSE06's gap, without excitons, local fields, phonons or spin–orbit coupling", "program": "dft", "known_error": "In our test on PbTe, whose gap spin–orbit coupling nearly closes, this method falsely made it a solar cell of 28% efficiency."}, "notes": ["If p, d or f levels of Bi form a band edge, spin–orbit coupling mixes them, which can brighten a weak or forbidden transition, though not one that parity forbids, and can shrink the spread between polarisations.", "The remaining notes are on the crystal's structure and ground state.", "Without spin–orbit coupling, the gap in r²SCAN+rVV10 of a compound of Pb, Bi or Po can be far wider than the real one, as it is in PbTe and Bi₂Te₃.", "With spin–orbit coupling a gap in r²SCAN+rVV10 is usually too narrow, so it needn't be nearer the real one than the gap without."], "caution": "Some of these results are doubtful; see the notes after them.", "structure": {"cell": {"a": 5.708, "c": 11.257}, "sites": [["Rb", "1a", 0, 0, 0], ["K", "1a", 0, 0, 0.3303], ["K", "1b", "1/3", "2/3", 0.4989], ["K", "1b", "1/3", "2/3", 0.8258], ["Na", "1c", "2/3", "1/3", 0.1749], ["Na", "1c", "2/3", "1/3", 0.659], ["Bi", "1a", 0, 0, 0.6604], ["Bi", "1b", "1/3", "2/3", 0.1699]], "relaxed_in": "r²SCAN+rVV10", "starting_structure": "a calculated one from the Open Quantum Materials Database"}, "values": {"refractive_index_at_long_wavelengths": 2.84, "electronic_permittivity": 8.04, "refractive_index_at_589_nm": 3.68, "refractive_index_at_589_nm_by_polarisation": {"across c": 3.83, "along c": 3.37}, "birefringence_at_long_wavelengths": 0.177, "birefringence_at_589_nm": 0.456, "abbe_number": null, "onset_of_direct_absorption_at_1_per_μm_eV": 0.61, "onset_above_band_gap_eV": 0.2, "onset_of_direct_absorption_at_10_per_μm_eV": 1.83, "direct_absorption_at_589_nm_per_μm": 33, "efficiency_of_an_ideal_solar_cell_0.5_μm_thick_by_direct_absorption_percent": 9.3}, "ground_state": {"method": "r²SCAN+rVV10", "program": "dft", "energy_above_hull_meV_per_atom": 5, "magnetic_order": "none"}, "notes_on_the_results": {"notes": ["Spin–orbit coupling takes much of HSE06's gap, so this spectrum, which lacks it, may be far from the real one.", "Every transition is moved up by 0.06 eV, which makes the least direct gap 0.41 eV, as in HSE06. That is also its band gap.", "The transition across r²SCAN+rVV10's least direct gap, at Γ, is forbidden or nearly so: its Kane energy 2|p|²/m is under 0.01 eV. The first transition at that point whose mean Kane energy is 1 eV or more lies 0.14 eV higher.", "Some polarisation reaches 1 per μm at 0.59 eV, and at 0.86 eV all of them do, a spread of 0.28 eV. By axis, it is first reached at 0.59 eV across c and 0.86 eV along c.", "Up to 7 eV, the mean ε₂, smoothed by 0.1 eV, has peaks of 11 at 2.2 eV, 10 at 3.4 eV and 7.0 at 4.1 eV.", "Light of 589 nm lies above the direct gap, so the index there is the real part of a complex one, which we haven't tested and which can change fast with the wavelength. The mean index doesn't rise from 656 nm to 486, where it is 3.47 and 1.90, so it has no Abbe number.", "Sunlight (AM1.5G) offers 66.9 mA/cm² above the band gap of 0.41 eV, of which a film 500 nm thick on a mirror, with no reflection at its front, absorbs 61.4. With only the radiative loss of a perfect absorber with that gap, a film's efficiency would be 9.3%.", "Spin–orbit coupling, which is left out, leaves little or no band gap, and may move the onsets too. A solar cell's efficiency could be far from this one.", "The onsets share the error of HSE06's gap. In our tests on 27 semiconductors to which it gave under 1 eV, HSE06 missed the measured gap by 0.2 eV on average."]}, "run_times": {"this_property": ["HSE06 single point with band energies (8 atoms, 75 k-points, bands at 5 k-points): 63 s on 16 vCPUs (Intel Xeon).", "r²SCAN+rVV10 single point with independent-particle optics (8 atoms, 144 k-points, 96 bands, k·p interpolation between the k-points): 2.4 min on 4 vCPUs (Intel Xeon).", "r²SCAN+rVV10 single point with independent-particle optics (8 atoms, 144 k-points, 1 k-point for the optics, 12 empty bands): 57 s on 4 vCPUs (Intel Xeon).", "Together these used 30 vCPU-minutes."]}}